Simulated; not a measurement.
{"material": "amorphous Si₆₂Al₂₂Ca₁₆ oxide", "nominal_atomic_percent": {"Al": 8.06, "Ca": 5.86, "O": 63.37, "Si": 22.71}, "how_its_cells_were_made": "The learned potential PET-MAD-S 1.6 cooled 6 melts of about 100 atoms (starting temperature 3800 to 4300 K) at 84 to 94 K/ps, with its pressure corrected to DFT's, to 45% of their starting temperature, and then to 300 K in a few ps. VASP, in r²SCAN+rVV10 without spin, then relaxed each glass's atoms and volume at 0 K. Springs kept the hot anions from pairing. So fast a quench leaves more disorder than a real glass has, and the composition may really crystallise or unmix.", "cells": 6, "density": {"method": "The volume that VASP's r²SCAN+rVV10 gave after the learned potential's quench.", "known_error": "It was 4% from the measured density (root mean square) in 45 oxide glasses and dense films.", "g_per_cm3": 2.59}, "thermal_conductivity": {"method": "Calculated by the harmonic theory of Allen and Feldman, in r²SCAN+rVV10 without spin, by our plane-wave PAW DFT code. That relaxed each cell's atoms again at its volume, to 0.003 eV/Å, and found its force constants by perturbation theory, at 500 eV and Γ. They were interpolated to 4×4×4 wavevectors, with the long-ranged forces of the Born charges. A mode's diffusivity sums its couplings to the others by the heat flux, and we gave that sum's delta function a Gaussian's standard deviation of 1.4 meV, which is four spacings of the lower half of the modes. The modes have Bose–Einstein statistics, and the structure is frozen at every temperature. Anharmonicity, the long free paths of sound waves, any electrons' heat and a film's interfaces are left out.", "known_error": "It usually reads low, and it failed its check on films. For about 55 bulk oxide glasses at room temperature, it gave a median 0.8 of the measured value, and 0.65 to 1.1 for eight in ten. About a quarter of those were measured as diffusivities, which we multiplied by our own heat capacities. For 19 oxide and nitride films the median was 0.8 too, but that range was 0.5 to 1.6, and it predicted the changes between one laboratory's films no better than assuming none. In–Zn and In–Ga–Zn oxides read 0.45 to 0.75, and no oxide of Hf or Zr could be checked. Other temperatures are nearly unchecked, and the cold values can be much lower still, as Si₃N₄'s was at 100 K.", "numerical_tests": "In tests on three to fourteen oxide cells each, other k-points, a higher cutoff or HSE06 moved the value at 300 K by under 2%. Twice the atoms moved Al₂O₃'s by 2%, and SiO₂'s by −1 ± 8%. VASP's force constants, with our own sum, agreed within 3% in two cells.", "at_300_k_w_per_m_k": 0.925, "its_standard_error_over_the_cells": 0.02, "by_cell_at_300_k_w_per_m_k": {"1": 0.928, "2": 0.876, "3": 0.921, "4": 0.877, "5": 0.967, "6": 0.98}, "thermal_diffusivity_at_300_k_mm2_per_s": 0.481, "by_temperature_w_per_m_k": {"100 K": 0.457, "150 K": 0.64, "200 K": 0.767, "250 K": 0.858, "300 K": 0.925, "400 K": 1.02, "500 K": 1.07, "600 K": 1.11}}, "minimum_thermal_conductivity": {"method": "Cahill and Pohl's formula, for comparison, with the speeds of sound from Voigt's averages of VASP's r²SCAN+rVV10 elastic constants. For those a learned potential proposed how the ions follow a strain.", "known_error": "For about 75 oxides and nitrides, the value at 300 K was a median 1.0 times the measured one, and 0.7 to 1.6 for eight in ten. Such cells' Young's moduli average about a fifth under the measured ones, so the speeds are probably a tenth low.", "longitudinal_and_transverse_speeds_km_per_s": [6.06, 3.53], "at_300_k_w_per_m_k": 1.1, "at_high_temperature_w_per_m_k": 1.3}, "thermodynamics": {"method": "Our harmonic sums over the same r²SCAN+rVV10 modes of our DFT code, at constant volume.", "known_error": "They weren't checked against measurements. They leave out anharmonicity, expansion, the glass transition and the configurational entropy.", "heat_capacity_j_per_g_k": {"100 K": 0.269, "150 K": 0.423, "200 K": 0.551, "250 K": 0.655, "300 K": 0.742, "400 K": 0.87, "500 K": 0.955, "600 K": 1.01}, "vibrational_entropy_at_300_k_j_per_k_and_mole_of_atoms": 14.9, "zero_point_energy_mev_per_atom": 96.3}, "vibrations": {"method": "Our sums over the same harmonic r²SCAN+rVV10 modes and Allen–Feldman diffusivities of our DFT code, with the cells pooled. A participation ratio is 1 where all atoms share a mode's energy equally.", "known_error": "They weren't checked against measurements. In four cells of various glasses, VASP's wavenumbers agreed within about 5 cm⁻¹ (root mean square). So small a cell describes the lowest band poorly, and overstates a localised mode's participation ratio.", "columns": ["per cent of the modes", "their mean diffusivity in mm²/s", "per cent of the conductivity at 300 K", "their mean participation ratio at Γ", "per cent of the infrared intensity at Γ, by the Born charges of every cell"], "by_wavenumber_per_cm": {"0 to 100": [5.6, 0.906, 16.7, 0.38, 0.4], "100 to 200": [13.4, 0.661, 28.2, 0.41, 1.9], "200 to 300": [13.4, 0.538, 21.3, 0.45, 2.9], "300 to 400": [13.1, 0.423, 14.7, 0.47, 6.3], "400 to 500": [11.9, 0.319, 8.7, 0.45, 9.8], "500 to 600": [6.8, 0.274, 3.6, 0.37, 4.9], "600 to 700": [5.9, 0.292, 2.7, 0.32, 5.1], "700 to 800": [6.9, 0.21, 1.8, 0.26, 7.7], "800 to 900": [3.8, 0.098, 0.4, 0.14, 6.6], "900 to 1000": [6.1, 0.126, 0.6, 0.14, 20.8], "1000 to 1100": [7.5, 0.206, 0.9, 0.19, 21.8], "1100 to 1200": [5.0, 0.244, 0.5, 0.14, 10.3], "1200 to 1300": [0.7, 0.148, 0.0, 0.06, 1.4]}}, "dielectric_response": {"method": "Perturbation theory in r²SCAN+rVV10 by our DFT code, on a shifted 2×2×2 mesh, with the ions' part from the harmonic modes at Γ. One soft mode can dominate that part in a cell, so these are medians over every cell.", "known_error": "These weren't themselves checked against measurements. In 356 oxide cells both constants were a median 2% above those of a method in VASP, whose static constant erred by about 25% against measured oxides. That one was 1.6 to 1.8 times too high for five of nine films with much La or Zr, and only 0.4 to 0.6 of the four highest measured constants, those of Nb₂O₅, SrTa₂O₆, LaLuO₃ and a bismuth borate.", "electronic_dielectric_constant": 2.44, "static_dielectric_constant": 6.18, "mean_born_charges_e": {"Al": 2.69, "Ca": 2.35, "O": -1.69, "Si": 3.15}}, "run_times": ["r²SCAN+rVV10 relaxation, perturbation theory with a field and Allen–Feldman sums in our DFT code, 6 runs (98 to 101 atoms): 334 to 452 s each on 16 vCPUs (AMD EPYC)."]}